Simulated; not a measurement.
{"formula": "CoN", "space_group": "F-43m", "property": "surface energy and work function", "of": {"face": "(3 3 1)", "terminations": ["Co, with N at 0.24 Å beneath it as cut", "N, with Co at 0.24 Å beneath it as cut"]}, "method": {"name": "r²SCAN on a slab", "program": "dft", "known_error": "In our r²SCAN tests on four faces of Fe and Ni, work functions were 0.25 to 1.0 eV too low, and Fe's mean surface energy matched measurement; other magnets' are untested."}, "notes": ["The slab was started in the crystal's magnetic order, and no other was tried at the face.", "The surface stress is rough: in our test on one face of a metal, it went from 0.8 to 1.9 N/m with the mesh and the thickness.", "The moments are sizes, for each element's outermost atoms, however deep those lie. Each is within a sphere whose radius is about 0.4 of its atom's shortest bond, so a change in that bond at the face changes the value by that alone.", "The cut breaks 15.1 Co–N (1.84 Å) bonds per nm², for the two new faces together.", "The slab's two sides differ, so its energy and stress are their means, and any pair of numbers is in the order of the terminations.", "The slab is bare and stoichiometric. A learned potential (PET-OMat) chose its cut and starting positions, from which r²SCAN relaxed it, with its middle held. A reconstruction may have been missed, and no other thickness was tried.", "The remaining notes are on the crystal's structure and ground state.", "r²SCAN can give a metal moments that are too large, or that the real one lacks, and can choose the wrong order.", "r²SCAN puts the magnetic metals Cr, Fe and Co too low in energy beside many of their compounds, so this crystal's energy above the hull may be too high."], "caution": "The crystal's structure or ground state is in some doubt; see the notes after the results.", "structure": {"cell": {"a": 4.252}, "sites": [["Co", "4a", 0, 0, 0], ["N", "4c", 0.25, 0.25, 0.25]], "relaxed_in": "r²SCAN", "starting_structure": "a calculated one from the Materials Project", "slab": {"atoms": 44, "thickness_A": 10.6, "surface_cell": {"a": 2.98, "b": 13.34, "gamma": 90.0}}}, "values": {"mean_surface_energy_J_per_m2": 1.52, "work_function_eV": [4.85, 5.27], "mean_tensile_surface_stress_averaged_over_directions_N_per_m": 1.6, "outer_atoms_move_out_from_slab_middle_A": [{"Co": -0.26}, {"N": -0.1}], "moment_within_spheres_of_topmost_atoms_μB": [{"Co": 0.67}, {"Co": 0.67}], "their_moment_within_spheres_in_the_crystal_μB": [{"Co": 1.12}, {"Co": 1.12}]}, "ground_state": {"method": "r²SCAN", "program": "dft", "energy_above_hull_meV_per_atom": 119, "magnetic_order": "antiferromagnetic"}, "notes_on_the_results": {"notes": ["Another cut of this face gives 1.51 J/m², as the mean of its two sides.", "The remaining notes are on the crystal's structure and ground state.", "In its magnetic order, a distortion strains the crystal by up to 1.9%, which is averaged out in the structure that is given."]}, "run_times": {"this_property": ["The learned potential PET-OMat, screening and relaxations of candidate slabs, 3 runs (at most 96 atoms): from 43 s (1 face) to 99 s (7 faces) on 16 vCPUs, summing to 3.4 min.", "r²SCAN relaxation in a fixed cell, 5 runs (spin-polarised, cell with vacuum): from 2.3 min (20 atoms, 91 k-points, 5 steps) to 23 min (44 atoms, 39 k-points, 6 steps) on 16 vCPUs (AMD EPYC), summing to 52 min.", "r²SCAN single point, 6 runs (spin-polarised): from 77 s (8 atoms, 2,926 k-points) to 24 min (44 atoms, 95 k-points, cell with vacuum) on 16 vCPUs (AMD EPYC), summing to 56 min.", "r²SCAN single point, 3 runs (4 atoms, spin-polarised): from 80 s (5,434 k-points) to 4.3 min (6,365 k-points) on 4 vCPUs (AMD EPYC), summing to 8.0 min.", "Together these used 30 vCPU-hours.", "These runs were for 5 cuts of its faces together."]}}